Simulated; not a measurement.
{"formula": "CaY2Pd", "space_group": "P4/mmm", "property": "magnetic ground state among collinear orders", "method": {"name": "r²SCAN", "program": "dft", "known_error": "On metals with no moment on V to Ni or in an f shell in our tests, it told rightly whether a magnet has a net moment or is an antiferromagnet in 4 of 7, gave moments to 7 of 18 that have no magnetic order, and made weak magnets' moments several times too large. Its competing phases and elements may have used any of our builds. Put on one zero, their energies agreed within 0.13 meV per atom in nine of ten, but about one magnetic run in fifty ended in another state."}, "values": {"magnetic_order": "none", "kind_of_order_is_decided_in_this_method": true, "net_moment_μB_per_formula_unit": 0.0}, "structure": {"cell": {"a": 3.553, "c": 9.396}, "sites": [["Ca", "1a", 0, 0, 0], ["Y", "2h", 0.5, 0.5, 0.3232], ["Pd", "1b", 0, 0, 0.5]], "relaxed_in": "r²SCAN", "starting_structure": "a calculated one from the Alexandria database"}, "ground_state": {"method": "r²SCAN", "program": "dft", "energy_above_hull_meV_per_atom": 96}, "notes_on_the_results": {"notes": ["No lower state came from starting with parallel or opposed spins."]}}